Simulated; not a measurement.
{"formula": "V2S3", "space_group": "C2/c", "property": "band gap", "method": {"name": "HSE06, without phonons or spin–orbit coupling", "program": "dft", "known_error": "In our tests HSE06 and r²SCAN disagreed on which magnets are half-metals, as on Co₂MnSi and Co₂FeSi, and we have no test of one spin's gap against measurement."}, "notes": ["HSE06 exaggerates a metal's splitting of the spins, and can make a half-metal of one that really has no such gap, or no moments.", "The calculation keeps the crystal's symmetry, so it could miss a gap that needs orbitals or charges to order, or atoms to pair.", "The remaining notes are on the crystal's structure and ground state.", "Without a U, r²SCAN can turn an insulating sulfide or selenide with moments into a metal, as r²SCAN did GaV₄S₈ in our tests, though most such metals had no gap in HSE06 either.", "r²SCAN can give a metal moments that are too large, or that the real one lacks, and can choose the wrong order.", "r²SCAN's large moments on V made several metals' volumes over 5% too large in our tests."], "values": {"band_gap_eV": 0.0, "gap_of_one_spin_eV": 1.52}, "structure": {"cell": {"a": 10.22, "b": 6.166, "c": 6.362, "beta": 120.99}, "sites": [["V", "8f", 0.1023, 0.2447, 0.0212], ["S", "4e", 0, 0.0679, 0.25], ["S", "8f", 0.1551, 0.4075, 0.7284]], "relaxed_in": "r²SCAN", "starting_structure": "a calculated one from the Open Quantum Materials Database"}, "ground_state": {"method": "r²SCAN", "program": "dft", "energy_above_hull_meV_per_atom": 28, "band_gap_eV": 0.0, "magnetic_order": "ferromagnetic"}, "notes_on_the_results": {"notes": ["The bands touch, cross or nearly do, so any gap is under 0.05 eV.", "The band edges aren't followed once the gap has closed, so how far the bands overlap or have crossed is unknown.", "It is a half-metal in HSE06: the minority spin has a gap of 1.52 eV, with the Fermi level about 0.3 eV above the gap's lower edge.", "In r²SCAN it is a half-metal too.", "The remaining notes are on the crystal's structure and ground state.", "The crystal's relaxation began in space group R-3c with 10 atoms in the primitive cell, and didn't keep that symmetry.", "Another structure of this formula, one from Alexandria in space group P2_1/m, lies 10 meV per atom below the crystal."]}, "run_times": {"this_property": ["HSE06 single point with band energies, 2 runs (10 atoms, 105 k-points, bands at 15 k-points, spin-polarised): 35 to 86 s each on 16 vCPUs.", "PBEsol+U single point, 5 runs (10 atoms, 16 k-points, spin-polarised): 3 to 6 s each on 4 vCPUs (AMD EPYC), summing to 23 s.", "PBEsol+U search for the lowest filling of the orbitals (10 atoms, 16 k-points, spin-polarised, light settings): 16 s on 4 vCPUs (AMD EPYC).", "Together these used 35 vCPU-minutes."]}}